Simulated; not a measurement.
{"formula": "GaSCl", "space_group": "Pmn2_1", "property": "refractive index and optical absorption", "method": {"name": "r²SCAN+rVV10 by independent particles, moved to HSE06's gap, without excitons, local fields, phonons or spin–orbit coupling", "program": "dft", "known_error": "In our tests on 54 crystals with direct gaps over 1.2 eV, it missed the refractive index measured below the gap by 3% on average, while Abbe numbers were about a quarter too high, and absorption near the edge was often only half the measured."}, "notes": ["Local fields would lower the index and the absorption most for light polarised perpendicular to its layers. In our tests on four layered semiconductors, that index less the one within the layers was 0.2 to 0.6 too high, so a large birefringence may be half the real one, and a small one many times too small or of the wrong sign.", "The remaining notes are on the crystal's structure and ground state.", "The gap in r²SCAN+rVV10 is typically 20 to 30% too narrow, by our tests."], "values": {"refractive_index_at_long_wavelengths": 2.06, "electronic_permittivity": 4.24, "refractive_index_at_589_nm": 2.12, "refractive_index_at_589_nm_by_polarisation": {"along a": 2.14, "along b": 2.08, "along c": 2.13}, "birefringence_at_long_wavelengths": 0.045, "birefringence_at_589_nm": 0.057, "abbe_number": 25, "onset_of_direct_absorption_at_1_per_μm_eV": 4.45, "onset_above_band_gap_eV": 0.05, "onset_of_direct_absorption_at_10_per_μm_eV": 4.9, "direct_absorption_at_589_nm_per_μm": 0, "efficiency_of_an_ideal_solar_cell_0.5_μm_thick_by_direct_absorption_percent": 0.0}, "structure": {"cell": {"a": 3.646, "b": 7.365, "c": 5.232}, "sites": [["Ga", "2a", 0, 0.1279, 0], ["S", "2a", 0, 0.8612, 0.2306], ["Cl", "2a", 0, 0.3653, 0.2337]], "relaxed_in": "r²SCAN+rVV10", "starting_structure": "a calculated one from the Alexandria database"}, "ground_state": {"method": "r²SCAN+rVV10", "program": "dft", "energy_above_hull_meV_per_atom": 0, "magnetic_order": "none"}, "notes_on_the_results": {"notes": ["Every transition is moved up by 0.79 eV, which makes the least direct gap 4.40 eV, as in HSE06. That is also its band gap.", "The transition across r²SCAN+rVV10's least direct gap, at Γ, is allowed: its Kane energy 2|p|²/m is 2.37 eV, as a mean over polarisations (7.1 along a, 0.00 along b and 0.00 along c). Another strong transition lies only 0.12 eV higher, and isn't counted.", "Some polarisation reaches 1 per μm at 4.40 eV, and at 4.53 eV all of them do, a spread of 0.13 eV. By axis, it is first reached at 4.40 eV along a, 4.52 eV along b and 4.53 eV along c.", "Up to 11 eV, the mean ε₂, smoothed by 0.1 eV, has peaks of 8.3 at 7.1 eV, 7.1 at 7.8 eV and 6.5 at 8.9 eV.", "The onsets share the error of HSE06's gap. In our tests on crystals other than halides to which it gave 4 to 6 eV, HSE06 missed 14 measured band gaps by 0.4 eV on average, nearly always too narrow, and 28 edges of absorption by as much, either way."]}, "run_times": {"this_property": ["HSE06 single point with band energies (6 atoms, 40 k-points, bands at 3 k-points): 9 s on 16 vCPUs (AMD EPYC).", "r²SCAN+rVV10 single point with independent-particle optics (6 atoms, 120 k-points, 60-point k-mesh for the optics, 53 bands, k·p interpolation between the k-points): 21 s on 4 vCPUs (AMD EPYC).", "r²SCAN+rVV10 single point with independent-particle optics (6 atoms, 120 k-points, 1 k-point for the optics, 14 empty bands): 14 s on 4 vCPUs (AMD EPYC).", "Together these used 4.7 vCPU-minutes."]}}